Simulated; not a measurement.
{"formula": "K2PuF6", "space_group": "Immm", "property": "refractive index and optical absorption", "method": {"name": "r²SCAN by independent particles, moved to HSE06's gap, without excitons, local fields, phonons or spin–orbit coupling", "program": "dft", "known_error": "We have no test on magnets, and in our tests on 54 other crystals with direct gaps over 1.2 eV, it missed the refractive index measured below the gap by 3% on average."}, "notes": ["Spin–orbit coupling, which is left out, splits a partly filled f shell, and may change the gap and this spectrum markedly.", "The onsets share the error of HSE06's gap. We have no test on such magnets, and in our tests on four magnetic dioxides of actinides HSE06 missed the measured gap by 0.3 eV on average.", "Coordinates of k are in the reciprocal axes of the conventional cell.", "The remaining notes are on the crystal's structure and ground state.", "A partly filled 5f shell has several states in r²SCAN, and a calculation can end in one that is up to 0.1 eV per atom above the lowest, with another gap and another ranking of the magnetic orders.", "r²SCAN puts the filled 5f levels of plutonium too high and the empty ones too low, so the real gap may be much wider than r²SCAN's, as it was by 1.5 to 2 eV in our tests of three dioxides.", "r²SCAN can choose the wrong magnetic order, or give one to a crystal that really has none."], "caution": "Some of these results are doubtful; see the notes after them.", "structure": {"cell": {"a": 4.043, "b": 6.151, "c": 12.175}, "sites": [["K", "4i", 0, 0, 0.3326], ["Pu", "2a", 0, 0, 0], ["F", "4h", 0, 0.3014, 0.5], ["F", "8l", 0, 0.2255, 0.14]], "relaxed_in": "r²SCAN", "starting_structure": "a calculated one, made by putting other elements into a structure from the Materials Project or the Crystallography Open Database and relaxing it with the learned potential PET-OMat"}, "values": {"refractive_index_at_long_wavelengths": 1.49, "electronic_permittivity": 2.23, "refractive_index_at_589_nm": 1.5, "refractive_index_at_589_nm_by_polarisation": {"along a": 1.49, "along b": 1.51, "along c": 1.51}, "birefringence_at_long_wavelengths": 0.022, "birefringence_at_589_nm": 0.022, "abbe_number": 64, "onset_of_direct_absorption_at_1_per_μm_eV": 4.18, "onset_above_band_gap_eV": 0.54, "onset_of_direct_absorption_at_10_per_μm_eV": 6.59, "direct_absorption_at_589_nm_per_μm": 0, "efficiency_of_an_ideal_solar_cell_0.5_μm_thick_by_direct_absorption_percent": 0.0}, "ground_state": {"method": "r²SCAN", "program": "dft", "energy_above_hull_meV_per_atom": 0, "magnetic_order": "ferromagnetic", "kind_of_order_is_decided_in_this_method": false}, "notes_on_the_results": {"notes": ["Every transition is moved up by 2.21 eV, which makes the least direct gap 3.71 eV, as in HSE06. The band gap in HSE06 is 3.64 eV, and without phonons nothing is absorbed between the two.", "The transition across r²SCAN's least direct gap, at the zone-boundary point k = (0.5, 0, 0.5), is forbidden or nearly so: its Kane energy 2|p|²/m is under 0.01 eV. No transition at that point up to 3.0 eV higher has a mean Kane energy of 1 eV.", "Direct absorption that is under 1 per μm, but can still matter in a thick piece, begins at the least direct gap of 3.71 eV.", "Some polarisation reaches 1 per μm at 4.05 eV, and each has done so by 6.12 eV. But they don't all reach it at once until 6.31 eV. By axis, it is first reached at 4.05 eV along a, 6.12 eV along b and 5.85 eV along c.", "Up to 11 eV, the mean ε₂, smoothed by 0.1 eV, has peaks of 0.63 at 7.2 eV, 1.4 at 8.7 eV, 1.2 at 9.2 eV and 0.81 at 10.1 eV.", "The shift exceeds the gap that it corrects, so the strength of the absorption near the edge is uncertain. Where that absorption is strong, the index is uncertain too, even at long wavelengths. In a magnet one shift for all transitions is crude, and those within an ion's own shell, which colour many such crystals, are missing. With Pu, spin–orbit coupling could lower the edge by anything from almost nothing to about 1.2 eV, and no value from this spectrum is corrected for that. If p, d or f levels of Pu form a band edge, spin–orbit coupling mixes them, which can brighten a weak or forbidden transition, though not one that parity forbids, and can shrink the spread between polarisations. r²SCAN misplaces the f levels of Pu, so the transitions from or to them are unreliable.", "The remaining notes are on the crystal's structure and ground state.", "The ground state's moments on plutonium are the spins alone, without the orbital moments that spin–orbit coupling brings. The real moments on plutonium, and their order, may be quite different, or they may vanish.", "The magnetic order is undecided, since the lowest states are too close to rank with confidence."]}, "run_times": {"this_property": ["HSE06 single point with band energies, 2 runs (9 atoms, 48 k-points, bands at 3 k-points, spin-polarised): 93 s to 2.4 min each on 16 vCPUs (AMD EPYC).", "PBEsol+U single point, 2 runs (9 atoms, 16 k-points, spin-polarised): 5 to 6 s each on 4 vCPUs (AMD EPYC).", "PBEsol+U search for the lowest filling of the orbitals (9 atoms, 16 k-points, spin-polarised, light settings): 43 s on 4 vCPUs (AMD EPYC).", "r²SCAN single point with independent-particle optics, 2 runs (9 atoms, 240 k-points, spin-polarised): 66 s (1 k-point for the optics, 27 empty bands) and 16 min (44 empty bands, k·p interpolation between the k-points) on 4 vCPUs (AMD EPYC).", "Together these used 2.3 vCPU-hours."]}}